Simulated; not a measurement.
{"series": "Responses to fields and strains: Wurtzites with 4 Si on cation sites and 4 C on anion sites, in a cell of 48 formula units, stress-free", "what_changes": "the host", "about": "These values are gathered from the members' own records, and the series may have further members that aren't given here. A pair of members is compared in the methods that have both. The methods disagree on it if two put it in opposite orders, each by more than any stated margin, and it's otherwise too close to tell if one is within that margin. Signs are counted likewise. A percentage is null where the mean size is within the margin. Agreement between methods doesn't show that they're right.", "quantities": [{"quantity": "the wurtzite phase's static permittivity along c", "methods_and_checks": ["DFT, for one domain at 0 K, from structures that the learned potential PET-MAD proposed. Each functional has its own relaxations. Against measurements, the static permittivity of stress-free cells in r²SCAN+rVV10 had errors of −35 to +15% (9 values) in AlN and its alloys."], "members": [{"member": "AlN", "r²SCAN+rVV10": 9.65, "r²SCAN": 9.67, "PBEsol": 10.34, "LDA": 10.07, "HSE06": 9.64}, {"member": "Al0.75Sc0.25N", "r²SCAN+rVV10": 12.9, "r²SCAN": 12.91, "PBEsol": 13.84, "LDA": 13.63, "HSE06": 12.76}, {"member": "Al0.67Sc0.33N", "r²SCAN+rVV10": 14.56, "r²SCAN": 14.53, "PBEsol": 15.78, "LDA": 15.61, "HSE06": 14.35}], "agreement": {"margin": 0.05, "all methods": {"on_each_member's_sign": {"agree": 3, "disagree": 0}, "on_each_pair's_order": {"agree": 3, "disagree": 0}}, "r²SCAN against r²SCAN+rVV10": {"on_each_member's_sign": {"agree": 3, "disagree": 0}, "on_each_pair's_order": {"agree": 3, "disagree": 0}, "mean_difference": 0.0, "mean_absolute_difference_as_percent_of_the_mean_size": 0.2, "mean_absolute_difference_in_changes_between_members_as_percent_of_their_mean_size": 1.0}, "PBEsol against r²SCAN+rVV10": {"on_each_member's_sign": {"agree": 3, "disagree": 0}, "on_each_pair's_order": {"agree": 3, "disagree": 0}, "mean_difference": 0.95, "mean_absolute_difference_as_percent_of_the_mean_size": 7.7, "mean_absolute_difference_in_changes_between_members_as_percent_of_their_mean_size": 10.8}, "LDA against r²SCAN+rVV10": {"on_each_member's_sign": {"agree": 3, "disagree": 0}, "on_each_pair's_order": {"agree": 3, "disagree": 0}, "mean_difference": 0.733, "mean_absolute_difference_as_percent_of_the_mean_size": 5.9, "mean_absolute_difference_in_changes_between_members_as_percent_of_their_mean_size": 12.8}, "HSE06 against r²SCAN+rVV10": {"on_each_member's_sign": {"agree": 3, "disagree": 0}, "on_each_pair's_order": {"agree": 3, "disagree": 0}, "mean_difference": -0.12, "mean_absolute_difference_as_percent_of_the_mean_size": 1.0, "mean_absolute_difference_in_changes_between_members_as_percent_of_their_mean_size": 4.1}}}, {"quantity": "the wurtzite phase's e33, in C/m²", "methods_and_checks": ["DFT, for one domain at 0 K, from structures that the learned potential PET-MAD proposed. Each functional has its own relaxations. Against measurements, the constants e of stress-free cells in r²SCAN+rVV10 had errors of −13 to +24% (14 values) in AlN and its alloys."], "members": [{"member": "AlN", "r²SCAN+rVV10": 1.54, "r²SCAN": 1.49, "PBEsol": 1.62, "LDA": 1.68, "HSE06": 1.56}, {"member": "Al0.75Sc0.25N", "r²SCAN+rVV10": 2.42, "r²SCAN": 2.34, "PBEsol": 2.56, "LDA": 2.69, "HSE06": 2.45}, {"member": "Al0.67Sc0.33N", "r²SCAN+rVV10": 2.78, "r²SCAN": 2.69, "PBEsol": 2.97, "LDA": 3.11, "HSE06": 2.8}], "agreement": {"margin": 0.015, "all methods": {"on_each_member's_sign": {"agree": 3, "disagree": 0}, "on_each_pair's_order": {"agree": 3, "disagree": 0}}, "r²SCAN against r²SCAN+rVV10": {"on_each_member's_sign": {"agree": 3, "disagree": 0}, "on_each_pair's_order": {"agree": 3, "disagree": 0}, "mean_difference": -0.0733, "mean_absolute_difference_as_percent_of_the_mean_size": 3.3, "mean_absolute_difference_in_changes_between_members_as_percent_of_their_mean_size": 3.2}, "PBEsol against r²SCAN+rVV10": {"on_each_member's_sign": {"agree": 3, "disagree": 0}, "on_each_pair's_order": {"agree": 3, "disagree": 0}, "mean_difference": 0.137, "mean_absolute_difference_as_percent_of_the_mean_size": 6.1, "mean_absolute_difference_in_changes_between_members_as_percent_of_their_mean_size": 8.9}, "LDA against r²SCAN+rVV10": {"on_each_member's_sign": {"agree": 3, "disagree": 0}, "on_each_pair's_order": {"agree": 3, "disagree": 0}, "mean_difference": 0.247, "mean_absolute_difference_as_percent_of_the_mean_size": 11.0, "mean_absolute_difference_in_changes_between_members_as_percent_of_their_mean_size": 15.3}, "HSE06 against r²SCAN+rVV10": {"on_each_member's_sign": {"agree": 3, "disagree": 0}, "on_each_pair's_order": {"agree": 3, "disagree": 0}, "mean_difference": 0.0233, "mean_absolute_difference_as_percent_of_the_mean_size": 1.0, "mean_absolute_difference_in_changes_between_members_as_percent_of_their_mean_size": 0.8}}}, {"quantity": "the wurtzite phase's d33 with its plane clamped, in pm/V", "methods_and_checks": ["DFT, for one domain at 0 K, from structures that the learned potential PET-MAD proposed. Each functional has its own relaxations. Against measurements, the constants d of stress-free cells in r²SCAN+rVV10 had errors of −22 to +28% (9 values) in AlN and its alloys."], "members": [{"member": "AlN", "r²SCAN+rVV10": 4.02, "r²SCAN": 3.89, "PBEsol": 4.61, "LDA": 4.56, "HSE06": 4.12}, {"member": "Al0.75Sc0.25N", "r²SCAN+rVV10": 9.91, "r²SCAN": 9.51, "PBEsol": 11.64, "LDA": 11.9, "HSE06": 10.11}, {"member": "Al0.67Sc0.33N", "r²SCAN+rVV10": 13.1, "r²SCAN": 12.59, "PBEsol": 15.78, "LDA": 15.99, "HSE06": 13.36}], "agreement": {"margin": 0.05, "all methods": {"on_each_member's_sign": {"agree": 3, "disagree": 0}, "on_each_pair's_order": {"agree": 3, "disagree": 0}}, "r²SCAN against r²SCAN+rVV10": {"on_each_member's_sign": {"agree": 3, "disagree": 0}, "on_each_pair's_order": {"agree": 3, "disagree": 0}, "mean_difference": -0.347, "mean_absolute_difference_as_percent_of_the_mean_size": 3.8, "mean_absolute_difference_in_changes_between_members_as_percent_of_their_mean_size": 4.2}, "PBEsol against r²SCAN+rVV10": {"on_each_member's_sign": {"agree": 3, "disagree": 0}, "on_each_pair's_order": {"agree": 3, "disagree": 0}, "mean_difference": 1.67, "mean_absolute_difference_as_percent_of_the_mean_size": 18.5, "mean_absolute_difference_in_changes_between_members_as_percent_of_their_mean_size": 23.0}, "LDA against r²SCAN+rVV10": {"on_each_member's_sign": {"agree": 3, "disagree": 0}, "on_each_pair's_order": {"agree": 3, "disagree": 0}, "mean_difference": 1.81, "mean_absolute_difference_as_percent_of_the_mean_size": 20.1, "mean_absolute_difference_in_changes_between_members_as_percent_of_their_mean_size": 25.9}, "HSE06 against r²SCAN+rVV10": {"on_each_member's_sign": {"agree": 3, "disagree": 0}, "on_each_pair's_order": {"agree": 3, "disagree": 0}, "mean_difference": 0.187, "mean_absolute_difference_as_percent_of_the_mean_size": 2.1, "mean_absolute_difference_in_changes_between_members_as_percent_of_their_mean_size": 1.8}}}, {"quantity": "the wurtzite phase's thickness coupling kt², in %", "methods_and_checks": ["DFT, for one domain at 0 K, from structures that the learned potential PET-MAD proposed. Each functional has its own relaxations. Against measurements, the coupling of stress-free cells in r²SCAN+rVV10 had errors of −4 to +94% (7 values) in AlN and its alloys."], "members": [{"member": "AlN", "r²SCAN+rVV10": 6.7, "r²SCAN": 6.3, "PBEsol": 7.6, "LDA": 7.9, "HSE06": 7.0}, {"member": "Al0.75Sc0.25N", "r²SCAN+rVV10": 17.4, "r²SCAN": 16.3, "PBEsol": 19.6, "LDA": 21.0, "HSE06": 18.0}, {"member": "Al0.67Sc0.33N", "r²SCAN+rVV10": 22.0, "r²SCAN": 20.8, "PBEsol": 25.1, "LDA": 26.5, "HSE06": 22.8}], "agreement": {"margin": 0.15, "all methods": {"on_each_member's_sign": {"agree": 3, "disagree": 0}, "on_each_pair's_order": {"agree": 3, "disagree": 0}}, "r²SCAN against r²SCAN+rVV10": {"on_each_member's_sign": {"agree": 3, "disagree": 0}, "on_each_pair's_order": {"agree": 3, "disagree": 0}, "mean_difference": -0.9, "mean_absolute_difference_as_percent_of_the_mean_size": 5.9, "mean_absolute_difference_in_changes_between_members_as_percent_of_their_mean_size": 5.2}, "PBEsol against r²SCAN+rVV10": {"on_each_member's_sign": {"agree": 3, "disagree": 0}, "on_each_pair's_order": {"agree": 3, "disagree": 0}, "mean_difference": 2.07, "mean_absolute_difference_as_percent_of_the_mean_size": 13.4, "mean_absolute_difference_in_changes_between_members_as_percent_of_their_mean_size": 14.4}, "LDA against r²SCAN+rVV10": {"on_each_member's_sign": {"agree": 3, "disagree": 0}, "on_each_pair's_order": {"agree": 3, "disagree": 0}, "mean_difference": 3.1, "mean_absolute_difference_as_percent_of_the_mean_size": 20.2, "mean_absolute_difference_in_changes_between_members_as_percent_of_their_mean_size": 21.6}, "HSE06 against r²SCAN+rVV10": {"on_each_member's_sign": {"agree": 3, "disagree": 0}, "on_each_pair's_order": {"agree": 3, "disagree": 0}, "mean_difference": 0.567, "mean_absolute_difference_as_percent_of_the_mean_size": 3.7, "mean_absolute_difference_in_changes_between_members_as_percent_of_their_mean_size": 3.3}}}, {"quantity": "the wurtzite phase's C33, in GPa", "methods_and_checks": ["DFT, for one domain at 0 K, from structures that the learned potential PET-MAD proposed. Each functional has its own relaxations. Against measurements, the stiffness of stress-free cells in r²SCAN+rVV10 had errors of −16 to +14% (19 values) in AlN and its alloys."], "members": [{"member": "AlN", "r²SCAN+rVV10": 383.0, "r²SCAN": 382.0, "PBEsol": 352.0, "LDA": 369.0, "HSE06": 379.0}, {"member": "Al0.75Sc0.25N", "r²SCAN+rVV10": 244.0, "r²SCAN": 246.0, "PBEsol": 220.0, "LDA": 226.0, "HSE06": 242.0}, {"member": "Al0.67Sc0.33N", "r²SCAN+rVV10": 212.0, "r²SCAN": 214.0, "PBEsol": 188.0, "LDA": 194.0, "HSE06": 210.0}], "agreement": {"margin": 1.5, "all methods": {"on_each_member's_sign": {"agree": 3, "disagree": 0}, "on_each_pair's_order": {"agree": 3, "disagree": 0}}, "r²SCAN against r²SCAN+rVV10": {"on_each_member's_sign": {"agree": 3, "disagree": 0}, "on_each_pair's_order": {"agree": 3, "disagree": 0}, "mean_difference": 1.0, "mean_absolute_difference_as_percent_of_the_mean_size": 0.6, "mean_absolute_difference_in_changes_between_members_as_percent_of_their_mean_size": 1.8}, "PBEsol against r²SCAN+rVV10": {"on_each_member's_sign": {"agree": 3, "disagree": 0}, "on_each_pair's_order": {"agree": 3, "disagree": 0}, "mean_difference": -26.3, "mean_absolute_difference_as_percent_of_the_mean_size": 9.4, "mean_absolute_difference_in_changes_between_members_as_percent_of_their_mean_size": 4.1}, "LDA against r²SCAN+rVV10": {"on_each_member's_sign": {"agree": 3, "disagree": 0}, "on_each_pair's_order": {"agree": 3, "disagree": 0}, "mean_difference": -16.7, "mean_absolute_difference_as_percent_of_the_mean_size": 6.0, "mean_absolute_difference_in_changes_between_members_as_percent_of_their_mean_size": 2.3}, "HSE06 against r²SCAN+rVV10": {"on_each_member's_sign": {"agree": 3, "disagree": 0}, "on_each_pair's_order": {"agree": 3, "disagree": 0}, "mean_difference": -2.67, "mean_absolute_difference_as_percent_of_the_mean_size": 1.0, "mean_absolute_difference_in_changes_between_members_as_percent_of_their_mean_size": 1.2}}}]}